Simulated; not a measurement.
{"formula": "K2CoS2", "space_group": "Ibam", "property": "refractive index and optical absorption", "method": {"name": "r²SCAN+rVV10 by independent particles, moved to HSE06's gap, without excitons, local fields, phonons or spin–orbit coupling", "program": "dft", "known_error": "We have no test on magnets, and in our tests on 54 other crystals with direct gaps over 1.2 eV, it missed the refractive index measured below the gap by 3% on average."}, "notes": ["HSE06 can open a false gap in a magnetic chalcogenide, pnictide or intermetallic compound of V, Cr, Fe, Co or Ni that is really a metal, or make a real gap far too wide: in one of our tests three times the measured one.", "The onsets share the error of HSE06's gap. In our tests on 44 magnetic insulators of 3d metals, HSE06 missed the measured gap, mostly an edge of absorption, by 0.7 eV on average, and was usually too wide.", "Coordinates of k are in the reciprocal axes of the conventional cell.", "The remaining notes are on the crystal's structure and ground state.", "Without a U, the gap in r²SCAN+rVV10 of a compound with moments on an open d shell can be several times too narrow.", "r²SCAN+rVV10 can choose the wrong magnetic order, or give one to a crystal that really has none."], "caution": "Some of these results are doubtful; see the notes after them.", "values": {"refractive_index_at_long_wavelengths": 1.91, "electronic_permittivity": 3.66, "refractive_index_at_589_nm": 1.98, "refractive_index_at_589_nm_by_polarisation": {"along a": 1.91, "along b": 1.91, "along c": 2.1}, "birefringence_at_long_wavelengths": 0.152, "birefringence_at_589_nm": 0.19, "abbe_number": 19, "onset_of_direct_absorption_at_1_per_μm_eV": 3.7, "onset_above_band_gap_eV": 0.01, "onset_of_direct_absorption_at_10_per_μm_eV": 3.71, "direct_absorption_at_589_nm_per_μm": 0, "efficiency_of_an_ideal_solar_cell_0.5_μm_thick_by_direct_absorption_percent": 0.5}, "structure": {"cell": {"a": 6.642, "b": 12.521, "c": 6.029}, "sites": [["K", "8j", 0.1629, 0.3533, 0], ["Co", "4a", 0, 0, 0.25], ["S", "8j", 0.184, 0.1008, 0]], "relaxed_in": "r²SCAN+rVV10", "starting_structure": "a calculated one from the Materials Project"}, "ground_state": {"method": "r²SCAN+rVV10", "program": "dft", "energy_above_hull_meV_per_atom": 0, "magnetic_order": "antiferromagnetic"}, "notes_on_the_results": {"notes": ["Every transition is moved up by 2.12 eV, which makes the least direct gap 3.70 eV, as in HSE06. That is also its band gap, to within 0.02 eV.", "The transition across r²SCAN+rVV10's least direct gap, at the zone-boundary point k = (0.5, 0.5, 0.5), is weak: its Kane energy 2|p|²/m is 0.16 eV, as a mean over polarisations (0.00 along a, 0.00 along b and 0.47 along c). No transition at that point up to 3.0 eV higher has a mean Kane energy of 1 eV. But absorption is strong just above that gap, so the transition across the least direct gap doesn't describe the edge.", "Some polarisation reaches 1 per μm at 3.70 eV, and at 3.86 eV all of them do, a spread of 0.15 eV. By axis, it is first reached at 3.86 eV along a, 3.81 eV along b and 3.70 eV along c.", "Up to 11 eV, the mean ε₂, smoothed, has 6 peaks, of which the lowest in energy and the most prominent are 1.5 at 3.8 eV, 2.7 at 4.6 eV, 4.0 at 7.2 eV and 4.7 at 8.4 eV.", "The shift exceeds the gap that it corrects, so the strength of the absorption near the edge is uncertain. Where that absorption is strong, the index is uncertain too, even at long wavelengths. In a magnet one shift for all transitions is crude, and those within an ion's own shell, which colour many such crystals, are missing."]}, "run_times": {"this_property": ["HSE06 single point with band energies (10 atoms, 32 k-points, bands at 4 k-points, spin-polarised): 46 s on 16 vCPUs (AMD EPYC).", "r²SCAN+rVV10 single point with independent-particle optics, 2 runs (10 atoms, 147 k-points, spin-polarised): 43 s (1 k-point for the optics, 28 empty bands) and 2.3 min (57 empty bands) on 16 vCPUs (AMD EPYC).", "Together these used 61 vCPU-minutes."]}}